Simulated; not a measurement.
{"property": "adsorption energy", "adsorbate": "WF6", "adsorbate_name": "tungsten hexafluoride", "adsorbate_formula": "F6W", "surface": "bare Mo(110)", "series": ["Adsorption of compounds of W on bare Mo(110), changing the ligands", "Adsorption of the compounds MF6 on bare Mo(110), changing the central atom M", "Adsorption of WF6 on the close-packed faces of bare metals, changing the metal", "Adsorption of WF6 on the metals, nitrides and oxides that meet in selective deposition, changing the surface"], "definition": "The energy of the slab with one adsorbate, less those of the relaxed clean slab and the free adsorbate, so that a negative one means binding. It has no zero-point, thermal or spin–orbit term.", "method": "Plane-wave PAW DFT, with a dipole correction and Gaussian smearing of 0.2 eV, extrapolated to none. r²SCAN+rVV10 relaxed the slabs at a cutoff of 570 eV with a Γ-centred 3×3 mesh. rev-vdW-DF2 and vdW-DF2 each relaxed the lowest structure and its references again, with no search of its own (so a looser form may be lower in it) and with the slab scaled to its own lattice, at 510 eV (570 for vdW-DF2). The free adsorbate is in a box, at Γ with 0.01 eV of smearing. The DFT code's cutoffs are the middle of a smooth edge, and its single points have its search for lower electronic states. The slab's runs have no spin, and that with the adsorbate was tested for a magnetic state.", "slab": "The slab was cut from the bulk crystal, with 4 atomic layers. The lowest 2 are held at the bulk's places. Its cell has 64 Mo, and one adsorbate on one side, which is 0.89 per nm².", "search": "The learned potential PET-MAD with D3 and another learned potential proposed poses from 480 starts and 144 further moves. DFT took a few steps in 16 trials, and went on to relax 8. The search was for the whole molecule, and didn't look for its reactions, whose products may lie much lower. Starts were put in contact, so a barrier may lie between the gas and a structure here.", "known_errors": "Against 16 measured energies of NH₃ and small organic molecules on Cu, Ag, Au and Pt, r²SCAN+rVV10 failed our check. It missed them by 0.22 eV on average (31% of their mean), always binding too strongly, and changes between like cases by 0.22 eV (42%). The other methods' errors in the energies were 11% in rev-vdW-DF2, 34% in vdW-DF2 and 55% in RPBE (4 cases). None of those adsorbates had F or W. Against the RPA on its own structures, on Cu, Ru, Mo and TiN, r²SCAN+rVV10 bound molecules more strongly by 0.42 eV on average (44%, in 38 cases), and atoms and radicals by 0.45 eV (12%, in 17). rev-vdW-DF2 did so by 21% and 13%. In 70 random cases, two searches that were at least as thorough as this one differed by over 0.05 eV in five (by up to 1.2 eV, or about 50%), and in a sixth only one of them found a minimum with the molecule whole. So a lower structure is missed in a few per cent or more. In 25 cases, 1.3 to 2 times the area moved the energy by 0.02 eV on average (1%), and 0.19 at most. On ten metallic faces two more held layers moved CO's and O's energies by 0.06 eV on average (2%), and by 0.13 at most.", "doubts": ["Some of these results are doubtful; see the notes after them."], "adsorption_energy_eV": {"r²SCAN+rVV10": -2.85, "rev-vdW-DF2": -2.24, "vdW-DF2": null}, "why_null": {"vdW-DF2": "It didn't keep this form in that functional. It is split into F4W (bonded to the surface's Mo) and 2 × F (bonded to the surface's Mo). Within the adsorbate 2 W–F bonds opened."}, "agreement": "The 2 functionals agree on the sign. They span 0.61 eV, or 21% of r²SCAN+rVV10's value.", "lower_product_from_another_start": {"about": "So in r²SCAN+rVV10 the whole adsorbate is at best metastable. The barrier to this wasn't calculated and may be high, and other products may lie lower.", "binding": "It is split into F4W (bonded to the surface's Mo) and 2 × F (bonded to the surface's Mo). Within the adsorbate 2 W–F bonds opened.", "energy_from_the_same_zero_eV": {"r²SCAN+rVV10": -4.42, "rev-vdW-DF2": -3.8, "vdW-DF2": -3.52}}, "in_r²SCAN+rVV10": {"geometry": {"about": "A bond here is a distance within 0.4 Å of the sum of two covalent radii, or 0.3 Å with H.", "binding": "Its W is bonded to 1 Mo of the surface; 3 of its F are each bonded to 1 Mo of the surface; 2 of its F are each bonded to 2 Mo of the surface.", "bonds_to_the_surface": {"adsorbate W (which had bonds to 6 F) to surface Mo": {"ang": [2.49], "bond_index_ICOBI": [0.84]}, "adsorbate F (which had bonds to 1 W) to surface Mo": {"ang": [2.18, 2.2, 2.2, 2.23, 2.24, 2.33, 2.33], "bond_index_ICOBI": [0.23, 0.22, 0.22, 0.21, 0.2, 0.14, 0.14]}}, "height_of_its_lowest_F_over_the_outermost_Mo_ang": 1.84, "its_most_changed_bonds_free_and_adsorbed_ang": {"W–F": [[1.838, 2.241], [1.838, 2.228], [1.838, 1.985], [1.838, 1.984]]}, "largest_move_in_the_slab_but_for_H_ang": {"Mo": 0.14}, "shortest_distance_to_its_periodic_images_ang": 7.01}, "parts_of_the_energy_eV": {"straining_the_slab": 0.37, "straining_the_adsorbate": 6.4, "joining_the_two_in_those_shapes": -9.62}, "rVV10's_term_within_the_whole_eV": -0.6, "bader_charges_e": {"net_on_the_adsorbate's_atoms": -1.96, "at_its_closest_bonds_before_and_after": {"adsorbate W (which had bonds to 6 F)": [3.51, 2.14], "adsorbate F (which had bonds to 1 W)": [-0.58, -0.67], "surface Mo": [-0.07, 0.26]}}, "dipole_of_the_free_adsorbate_debye": 0.0, "work_function_clean_and_covered_eV": [4.74, 5.47], "d_band_centre_of_the_clean_site_from_the_fermi_level_eV": {"Mo": -0.22}, "other_relaxed_structures": [{"binding": "Its W is bonded to 1 Mo of the surface; 4 of its F are each bonded to 1 Mo of the surface; 1 of its F is bonded to 2 Mo of the surface.", "closest_bonds": ["adsorbate W (which had bonds to 6 F) to surface Mo, 2.47 Å", "adsorbate F (which had bonds to 1 W) to surface Mo, 2.17 Å"], "energy_from_the_same_zero_eV": -2.83}, {"binding": "2 of its F are each bonded to 1 Mo of the surface; 1 of its F is bonded to 2 Mo of the surface.", "closest_bonds": ["adsorbate F (which had bonds to 1 W) to surface Mo, 2.10 Å", "adsorbate F (which had bonds to 1 W) to surface Mo, 2.12 Å"], "energy_from_the_same_zero_eV": -2.21}], "structure": {"about": "In Å, from the slab's nearest atom, with z along the outward normal.", "cell_ang": [[10.891, 0.0, 0.0], [-3.63, 10.268, 0.0], [0.0, 0.0, 28.0]], "adsorbate": ["W 1.19 1.69 2.01", "F 0.05 0.08 2.18", "F 1.30 3.90 1.77", "F 3.25 2.54 1.77", "F 1.54 2.17 3.81", "F 2.51 0.22 2.18", "F -0.64 2.44 2.18"], "nearest_atoms_of_the_slab": ["Mo 0.00 0.00 0.00", "Mo -0.87 2.55 0.00", "Mo 2.69 0.03 0.00", "Mo 4.60 2.57 -0.01", "Mo 0.90 5.19 -0.01", "Mo 1.92 2.72 -0.13", "Mo 3.70 5.23 -0.17", "Mo -2.72 0.03 -0.10", "Mo 0.94 -2.56 -0.10", "Mo -1.80 5.15 -0.10", "Mo 5.46 0.02 -0.10", "Mo -3.64 2.61 -0.09", "Mo 3.67 -2.56 -0.09"]}}, "as_the_other_functionals_relaxed_it": {"rev-vdW-DF2": {"lattice_longer_by_percent": 0.1, "bond_from_its_W_to_Mo_ang": 2.5}}, "orbital_levels_from_the_vacuum_eV": {"about": "An empty level within 1.2 eV of the vacuum is left out.", "r²SCAN+rVV10": {"free_adsorbate": {"highest_filled": -11.17, "lowest_empty": -5.23}}}, "notes_on_the_results": {"doubts": ["It counts as whole, but has 2 W–F bonds stretched by over 18%, and so has gone part of the way to a reaction."]}, "runs_below": "They are those on the slab with its adsorbate, and any that ran out of memory. The references' had like inputs, and are left out with their warnings. The first steps were stopped after six on purpose, which the DFT code can call a failure.", "run_times": ["relaxations with a learned potential, and not DFT, 2 runs (71 atoms): 2 to 55 s each on one shared H100.", "anneals by molecular dynamics, and relaxations with a learned potential, and not DFT (71 atoms): 57 s on one shared H100.", "search for poses with the learned potential PET-MAD-S 1.6.0 and D3 (71 atoms): 832 s on 16 vCPUs (Intel Xeon).", "r²SCAN+rVV10 first steps from several poses in the DFT code, 5 runs (71 atoms): 299 to 1,240 s each on 8 vCPUs (AMD EPYC).", "r²SCAN+rVV10 relaxation, 5 runs (71 atoms): 329 to 915 s each on 8 vCPUs (AMD EPYC).", "r²SCAN+rVV10 single point (71 atoms): 691 s on 16 vCPUs (AMD EPYC).", "r²SCAN+rVV10 single point, 3 runs (71 atoms): 261 to 301 s each on 8 vCPUs (AMD EPYC).", "run in the DFT code that needed more memory: 310 s on 8 vCPUs (AMD EPYC).", "rev-vdW-DF2 relaxation, 2 runs (71 atoms): 194 to 200 s each on 8 vCPUs (AMD EPYC).", "rev-vdW-DF2 single point, 2 runs (71 atoms): 80 to 84 s each on 8 vCPUs (AMD EPYC).", "vdW-DF2 relaxation, 2 runs (71 atoms): 274 to 684 s each on 8 vCPUs (AMD EPYC).", "vdW-DF2 single point, 2 runs (71 atoms): 51 to 62 s each on 16 vCPUs (AMD EPYC)."]}